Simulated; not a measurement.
{"formula": "Y3CSb", "space_group": "Cmcm", "property": "orbital make-up of the electronic states", "method": {"name": "r²SCAN, with Löwdin's projections of the states", "program": "our DFT code", "known_error": "In our tests on 61 crystals, our DFT code and VASP agreed within 0.05 eV on a centre and 1 point on a share nine times in ten, but another choice of orbitals often changes a share by 10 to 60% of itself, and typically moves a centre by 0.1 eV, or by 0.3 for an early metal's d and 0.7 for a metal's p."}, "notes": ["Our DFT code projects the states on free atoms' orbitals, made orthogonal by Löwdin's method, and our own script averages over energy, so counts and shares are approximate.", "A shell's centre is the mean energy of the middle 80% of its filled states, over all its element's atoms, and its marks are the means around their 10% and 90% points. Its count includes its share of the bonds, so a formally empty shell has one too.", "Energies are from the Fermi level, and states are counted down to −17 eV. A shell may have gaps between its marks, so its centre is a mean and needn't be a level. Weight in a distant band can pull a mark far out, and the centre too.", "Densities of states are of both spins, and are converged to about 5%, except beside narrow peaks and in dips. Those at the Fermi level are averaged over about 0.1 eV, so beside a steep edge they take in its tail.", "The rest of the states lies in shells that aren't named, such as most elements' outer s, or in no orbital, as between the atoms. Most metals' empty p shells aren't projected on, so their neighbours' counts and shares take in part of that weight.", "The d shell of Y is wide enough to take in part of the neighbours' states, so its weight in the filled states and at the Fermi level can be too high.", "These states are calculated without spin–orbit coupling, which would split Sb 5p.", "The remaining notes are on the crystal's structure and ground state.", "r²SCAN can give a metal moments that are too large, or that the real one lacks, and can choose the wrong order."], "structure": {"cell": {"a": 3.887, "b": 12.644, "c": 9.631}, "sites": [["Y", "4c", 0, 0.052, 0.25], ["Y", "8f", 0, 0.3765, 0.0494], ["C", "4a", 0, 0, 0], ["Sb", "4c", 0, 0.7474, 0.25]], "relaxed_in": "r²SCAN", "starting_structure": "a calculated one from the Open Quantum Materials Database"}, "values": {"filled_shells": {"Y 4d": {"electrons_per_atom": 2.0, "centre_eV": null, "lower_mark_eV": null, "upper_mark_eV": -0.3}, "C 2p": {"electrons_per_atom": 3.4, "centre_eV": -1.99, "lower_mark_eV": -3.2, "upper_mark_eV": -1.3}, "Sb 5s": {"electrons_per_atom": 1.5, "centre_eV": -9.65, "lower_mark_eV": -10.2, "upper_mark_eV": -8.3}, "Sb 5p": {"electrons_per_atom": 3.9, "centre_eV": -2.9, "lower_mark_eV": -4.1, "upper_mark_eV": -1.3}}, "states_at_the_fermi_level_per_eV_per_atom": 0.65, "mean_states_per_eV_per_atom_in_ranges_from_the_fermi_level": {"−1.5 to 0 eV": 0.47, "−0.3 to 0 eV": 0.6, "0 to 0.3 eV": 0.58, "0 to 1.5 eV": 0.54}, "shares_at_the_fermi_level_percent": {"Y 4d": 83, "Sb 5p": 5, "C 2p": 4, "the rest": 8}, "states_at_the_fermi_level_per_eV_per_atom_of_its_element": {"Y 4d": 0.89, "C 2p": 0.13, "Sb 5s": 0.006, "Sb 5p": 0.18}}, "ground_state": {"method": "r²SCAN", "program": "our DFT code", "energy_above_hull_meV_per_atom": 0, "magnetic_order": "antiferromagnetic"}, "notes_on_the_results": {"notes": ["Part of Y 4d lies far down, among the s bands, which pull its lower mark down to −7.3 eV, and can pull its centre too, which comes out at −2.19 eV, so neither is given as a value.", "Within 1.5 eV of the Fermi level the density of states, per eV and atom and averaged over about 0.1 eV, is highest (0.84) at the lower end of that range. Within 1.5 eV of the Fermi level it is lowest (0.13) at −0.45 eV."]}, "run_times": {"this_property": ["Our DFT code, r²SCAN single point with density of states (20 atoms, 108 k-points, 714-point k-mesh for the density of states, spin-polarised): 2.0 min on 16 vCPUs (AMD EPYC)."]}}